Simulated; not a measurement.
{"formula": "AlSbSe3", "space_group": "Cmc2_1", "property": "piezoelectric response", "method": {"name": "r²SCAN+rVV10, from the Berry phases and stresses of strained cells, the Born charges and the vibrations at Γ, at 0 K, with the response to a field in r²SCAN", "program": "dft", "known_error": "In our tests of r²SCAN on three crystals like wurtzite, d₃₃ was 2 to 20% from the measured one, and a soft crystal's coefficients, or those whose electrons' and atoms' parts largely cancel, can be much further off."}, "notes": ["The coefficients are the independent ones of one domain, in Voigt's notation, with x along a and y in the plane of a and b. e is for a held strain, and d for a free crystal. Both change sign in the inverted crystal.", "The values leave out spin–orbit coupling.", "The remaining notes are on the crystal's structure and ground state.", "The gap in r²SCAN+rVV10 is typically 20 to 30% too narrow, by our tests.", "With spin–orbit coupling a gap in r²SCAN+rVV10 is usually too narrow, so it needn't be nearer the real one than the gap without."], "caution": "Some of these results are doubtful; see the notes after them.", "structure": {"cell": {"a": 3.969, "b": 21.925, "c": 6.336}, "sites": [["Al", "4a", 0, 0.1111, 0], ["Sb", "4a", 0, 0.3423, 0.0627], ["Se", "4a", 0, 0.0859, 0.3596], ["Se", "4a", 0, 0.2091, 0.8424], ["Se", "4a", 0, 0.4365, 0.3355]], "relaxed_in": "r²SCAN+rVV10", "starting_structure": "a calculated one from the Alexandria database"}, "values": {"largest_longitudinal_e_C_per_m2": null, "largest_longitudinal_d_pC_per_N": null, "largest_shear_d_pC_per_N": null, "size_of_hydrostatic_d_pC_per_N": null, "largest_longitudinal_g_mV_m_per_N": null, "largest_thickness_coupling_k2_percent": null, "largest_shear_thickness_coupling_k2_percent": null, "largest_clamped_film_e31f_C_per_m2": null, "largest_harvesting_figure_GPa": null, "e_C_per_m2": null, "d_pC_per_N": null}, "ground_state": {"method": "r²SCAN+rVV10", "program": "dft", "energy_above_hull_meV_per_atom": 32, "magnetic_order": "none"}, "notes_on_the_results": {"notes": ["No reliable coefficients were found. With the atoms free, the lowest eigenvalue of the elastic constants, which counts a shear's constant twice, is −14.1 GPa, and still −2.3 GPa with the vibrations and strains stiffened by their likely error, so in this method the structure is mechanically unstable. The lowest eigenvalue belongs to the strain ε₆, with x along a and y in the plane of a and b. What the strained cells gave in r²SCAN+rVV10 follows. Those numbers are for a cell that is held in this shape, and don't count as results. Elastic constants, with the atoms free and no field: C₁₁ = 77.6, C₁₂ = 14.8, C₁₃ = 25.0, C₂₂ = 29.9, C₂₃ = 20.1, C₃₃ = 61.0, C₄₄ = −3.7, C₅₅ = 21.2 and C₆₆ = −7.1 GPa. Piezoelectric stress coefficients, with x along a and y in the plane of a and b: e₁₅ = 1.33, e₂₄ = −0.05, e₃₁ = 0.24, e₃₂ = 0.51 and e₃₃ = −0.05 C/m².", "The lowest vibration at Γ, at 18 cm⁻¹, is too near zero to tell whether the crystal would distort."]}, "run_times": {"this_property": ["r²SCAN+rVV10 finite-difference Γ-point phonons with their ground state (10 atoms, 60 k-points): 80 s on 16 vCPUs (Intel Xeon).", "r²SCAN DFPT permittivity and Born charges with their ground state (10 atoms, 60 k-points, further k-points of its own for the field's response): 74 s on 4 vCPUs (AMD EPYC 9R45).", "r²SCAN+rVV10 single point with Berry-phase polarisation, 7 runs (10 atoms, 486 k-points): 11 to 24 s each on 16 vCPUs (AMD EPYC), summing to 2.4 min.", "Together these used 64 vCPU-minutes."]}}